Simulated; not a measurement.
{"formula": "CrTeBr", "space_group": "P3m1", "property": "refractive index and optical absorption", "method": {"name": "r²SCAN+rVV10 by independent particles, moved to HSE06's gap, without excitons, local fields, phonons or spin–orbit coupling", "program": "dft", "known_error": "We have no test on magnets, and in our tests on 54 other crystals with direct gaps over 1.2 eV, it missed the refractive index measured below the gap by 3% on average."}, "notes": ["In a magnet one shift for all transitions is crude, and those within an ion's own shell, which colour many such crystals, are missing. Local fields would lower the index and the absorption most for light polarised perpendicular to its layers. In our tests on four layered semiconductors, that index less the one within the layers was 0.2 to 0.6 too high, so a large birefringence may be half the real one, and a small one many times too small or of the wrong sign. If p, d or f levels of Te form a band edge, spin–orbit coupling mixes them, which can brighten a weak or forbidden transition, though not one that parity forbids.", "The onsets share the error of HSE06's gap. In our tests on 44 magnetic insulators of 3d metals, HSE06 missed the measured gap, mostly an edge of absorption, by 0.7 eV on average, and was usually too wide.", "Coordinates of k are in the reciprocal axes of the conventional cell.", "The remaining notes are on the crystal's structure and ground state.", "Without a U, the gap in r²SCAN+rVV10 of a compound with moments on an open d shell can be several times too narrow.", "With spin–orbit coupling a gap in r²SCAN+rVV10 is usually too narrow, so it needn't be nearer the real one than the gap without.", "r²SCAN+rVV10 can choose the wrong magnetic order, or give one to a crystal that really has none."], "caution": "Some of these results are doubtful; see the notes after them.", "structure": {"cell": {"a": 3.771, "c": 6.477}, "sites": [["Cr", "1a", 0, 0, 0], ["Te", "1b", "1/3", "2/3", 0.24], ["Br", "1c", "2/3", "1/3", 0.7663]], "relaxed_in": "r²SCAN+rVV10", "starting_structure": "a calculated one from the Alexandria database"}, "values": {"refractive_index_at_long_wavelengths": 2.76, "electronic_permittivity": 7.61, "refractive_index_at_589_nm": 3.33, "refractive_index_at_589_nm_by_polarisation": {"across c": 3.48, "along c": 2.99}, "birefringence_at_long_wavelengths": 0.352, "birefringence_at_589_nm": 0.496, "abbe_number": null, "onset_of_direct_absorption_at_1_per_μm_eV": 2.24, "onset_above_band_gap_eV": 1.21, "onset_of_direct_absorption_at_10_per_μm_eV": 2.33, "direct_absorption_at_589_nm_per_μm": 0, "efficiency_of_an_ideal_solar_cell_0.5_μm_thick_by_direct_absorption_percent": 6.4}, "ground_state": {"method": "r²SCAN+rVV10", "program": "dft", "energy_above_hull_meV_per_atom": 0, "magnetic_order": "ferromagnetic", "kind_of_order_is_decided_in_this_method": false}, "notes_on_the_results": {"notes": ["Every transition is moved up by 0.65 eV, which makes the least direct gap 2.23 eV, as in HSE06. The band gap in HSE06 is 1.03 eV, and without a phonon or the flip of a spin nothing is absorbed between the two.", "The transition across r²SCAN+rVV10's least direct gap, at a point near k = (0.01, 0.26, 0.3), is weak: its Kane energy 2|p|²/m is 0.48 eV, as a mean over polarisations (0.12 across c and 1.2 along c). The first transition at that point whose mean Kane energy is 1 eV or more lies 0.56 eV higher. But absorption is strong just above that gap, so the transition across the least direct gap doesn't describe the edge.", "The polarisations' onsets lie close together: their spread, from where one reaches 1 per μm to where all do, is 0.02 eV.", "Up to 9 eV, the mean ε₂, smoothed by 0.1 eV, has peaks of 12 at 3.6 eV, 8.2 at 4.8 eV and 4.5 at 6.3 eV.", "The mean index rises by 0.3542 from 656 to 486 nm, for an Abbe number of 6.6, which doesn't count, since the crystal absorbs at or near those wavelengths.", "Sunlight (AM1.5G) offers 46.5 mA/cm² above the band gap of 1.03 eV, of which a film 500 nm thick on a mirror, with no reflection at its front, absorbs 9.9 by direct transitions. With only the radiative loss of a perfect absorber with that gap, a film's efficiency would be 6.4%.", "Spin–orbit coupling, which is left out, narrows the band gap by an estimated 0.26 eV, and may move the onsets by as much. The absorption at 589 nm could then be much stronger.", "The remaining notes are on the crystal's structure and ground state.", "The magnetic order is undecided, since the lowest states are too close to rank with confidence.", "The gap depends on the order: in r²SCAN+rVV10 and on the same k-points, another state, with opposed spins and no net moment, has a gap that is 0.24 eV wider."]}, "run_times": {"this_property": ["HSE06 single point with band energies, 2 runs (3 atoms, 144 k-points, bands at 3 k-points, spin-polarised): 17 to 27 s each on 16 vCPUs (AMD EPYC).", "PBEsol+U single point, 6 runs (3 atoms, 36 k-points, spin-polarised): 3 to 5 s each on 4 vCPUs, summing to 25 s.", "PBEsol+U search for the lowest filling of the orbitals (3 atoms, 36 k-points, spin-polarised, light settings): 12 s on 4 vCPUs (AMD EPYC).", "r²SCAN+rVV10 single point with independent-particle optics (3 atoms, 576 k-points, 41 bands, k·p interpolation between the k-points, spin-polarised): 39 s on 4 vCPUs (Intel Xeon).", "r²SCAN+rVV10 single point with independent-particle optics (3 atoms, 576 k-points, 1 k-point for the optics, 12 empty bands, spin-polarised): 34 s on 4 vCPUs (Intel Xeon).", "Together these used 19 vCPU-minutes."]}}